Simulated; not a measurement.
{"formula": "Au6Zn2Ge", "space_group": "C2/m", "property": "orbital make-up of the electronic states", "method": {"name": "r²SCAN, with Löwdin's projections of the states", "program": "our DFT code", "known_error": "In our tests on 61 crystals, our DFT code and VASP agreed within 0.05 eV on a centre and 1 point on a share nine times in ten, but another choice of orbitals often changes a share by 10 to 60% of itself, and typically moves a centre by 0.1 eV, or by 0.3 for an early metal's d and 0.7 for a metal's p."}, "notes": ["Our DFT code projects the states on free atoms' orbitals, made orthogonal by Löwdin's method, and our own script averages over energy, so counts and shares are approximate.", "A shell's centre is the mean energy of the middle 80% of its filled states, over all its element's atoms, and its marks are the means around their 10% and 90% points. Its count includes its share of the bonds, so a formally empty shell has one too.", "In our tests against measurement (in arXiv:1505.05245 and arXiv:2007.11150), r²SCAN put the d states of Zn and Cd 1.6 to 3.2 eV too high.", "Energies are from the Fermi level, and states are counted down to −12 eV, or −17 for Zn 3d, Ge 4s and Ge 4p. A shell may have gaps between its marks, so its centre is a mean and needn't be a level. Weight in a distant band can pull a mark far out, and the centre too.", "Densities of states are of both spins, and are converged to about 5%, except beside narrow peaks and in dips. Those at the Fermi level are averaged over about 0.1 eV, so beside a steep edge they take in its tail.", "These states are calculated without spin–orbit coupling, which would split Au 5d."], "caution": "Some of these results are doubtful; see the notes after them.", "values": {"filled_shells": {"Au 5d": {"electrons_per_atom": 9.7, "centre_eV": -4.72, "lower_mark_eV": -6.6, "upper_mark_eV": -2.9}, "Zn 3d": {"electrons_per_atom": 10.0, "centre_eV": -7.74, "lower_mark_eV": -8.0, "upper_mark_eV": -6.7}, "Ge 4s": {"electrons_per_atom": 1.8, "centre_eV": -8.46, "lower_mark_eV": -11.0, "upper_mark_eV": -1.5}, "Ge 4p": {"electrons_per_atom": 3.0, "centre_eV": -4.22, "lower_mark_eV": -7.6, "upper_mark_eV": -0.6}}, "states_at_the_fermi_level_per_eV_per_atom": 0.27, "mean_states_per_eV_per_atom_in_ranges_from_the_fermi_level": {"−1.5 to 0 eV": 0.3, "−0.3 to 0 eV": 0.31, "0 to 0.3 eV": 0.26, "0 to 1.5 eV": 0.28}, "shares_at_the_fermi_level_percent": {"Au 5d": 19, "Ge 4p": 19, "Ge 4s": 3, "the rest": 58}, "states_at_the_fermi_level_per_eV_per_atom_of_its_element": {"Au 5d": 0.078, "Zn 3d": 0.005, "Ge 4s": 0.074, "Ge 4p": 0.46}}, "structure": {"cell": {"a": 9.499, "b": 4.024, "c": 8.213, "beta": 101.28}, "sites": [["Au", "4i", 0.0304, 0, 0.3225], ["Au", "4i", 0.3435, 0, 0.0884], ["Au", "4i", 0.3432, 0, 0.4369], ["Zn", "4i", 0.2885, 0, 0.7529], ["Ge", "2a", 0, 0, 0]], "relaxed_in": "r²SCAN", "starting_structure": "a calculated one from the Alexandria database"}, "ground_state": {"method": "r²SCAN", "program": "our DFT code", "energy_above_hull_meV_per_atom": 90, "magnetic_order": "none"}, "notes_on_the_results": {"notes": ["Within 1.5 eV of the Fermi level the density of states, per eV and atom and averaged over about 0.1 eV, is highest (0.35) at −0.50 eV. Within 1.5 eV of the Fermi level it is lowest (0.24) at +1.00 eV.", "The rest of the states lies in shells that aren't named, such as most elements' outer s, or in no orbital, as between the atoms. At the Fermi level it is so large that the named shells are a poor description. Most metals' empty p shells aren't projected on, so their neighbours' counts and shares take in part of that weight."]}, "run_times": {"this_property": ["Our DFT code, r²SCAN single point with density of states (9 atoms, 500 k-points, 2,592-point k-mesh for the density of states): 38 s on 16 vCPUs (AMD EPYC)."]}}